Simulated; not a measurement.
{"formula": "Na2PaTe3", "space_group": "C2/m", "property": "altermagnetism and spin splitting", "method": {"name": "r²SCAN+rVV10", "program": "dft", "known_error": "Its classing of a given order agreed with a second analysis for all 137 antiferromagnets in our tests, so it is as sure as the calculated order and structure."}, "notes": ["The values leave out spin–orbit coupling.", "The remaining notes are on the crystal's structure and ground state.", "Few compounds of Pa have been made, so a missing competing phase is likelier than usual.", "A partly filled 5f shell has several states in r²SCAN, and a calculation can end in one that is up to 0.1 eV per atom above the lowest, with another gap and another ranking of the magnetic orders.", "The moments on protactinium are the spins alone, without the orbital moment, which opposes the spin and is usually as large or larger. The real moments on protactinium, and their order, may be quite different, or they may vanish.", "Spin–orbit coupling, which is left out, splits the 5f bands of protactinium, and may change the band gap markedly.", "With moments on an open 5f shell, the gap in r²SCAN+rVV10 was typically one to two thirds of HSE06's in our tests, both without spin–orbit coupling, which may narrow them.", "r²SCAN+rVV10 can choose the wrong magnetic order, or give one to a crystal that really has none."], "values": {"is_altermagnet": false, "largest_spin_moment_within_a_sphere_μB": 1.07}, "structure": {"cell": {"a": 7.799, "b": 13.498, "c": 7.801, "beta": 109.5}, "sites": [["Na", "2a", 0, 0, 0], ["Na", "2d", 0, 0.5, 0.5], ["Na", "4g", 0, 0.3382, 0], ["Pa", "4h", 0, 0.1674, 0.5], ["Te", "4i", 0.2327, 0, 0.7392], ["Te", "8j", 0.2461, 0.1736, 0.261]], "relaxed_in": "r²SCAN+rVV10", "starting_structure": "a calculated one from the Alexandria database"}, "ground_state": {"method": "r²SCAN+rVV10", "program": "dft", "energy_above_hull_meV_per_atom": 0, "magnetic_order": "antiferromagnetic"}, "notes_on_the_results": {"notes": ["In the calculated order, spins are opposed in all of the Pa–Pa pairs at 4.49 Å and in all at 4.52 Å. The real crystal's pattern can be another.", "It isn't an altermagnet, since an inversion takes one spin's atoms to the other's, which makes the two spins' bands the same at every k-point. None of the orders that were searched is one."]}}